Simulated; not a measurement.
{"formula": "CoGeIrO6", "space_group": "P-31c", "property": "orbital make-up of the electronic states", "method": {"name": "r²SCAN+U (U = 2.3 eV on Co), with Löwdin's projections of the states", "program": "our DFT code", "known_error": "In our tests on eleven compounds of Cr to Ni, VASP's U, which acts on other orbitals than our DFT code's, gave the d states 1 to 9 points more of the valence edge, in one made the lowest empty state another band's, and moved the d states' centre up by up to 0.4 eV and the anion's p down by up to 0.6 in the five where those were compared, while another choice of orbitals often changes a share by 10 to 60% of itself."}, "notes": ["Our DFT code projects the states on free atoms' orbitals, made orthogonal by Löwdin's method, and our own script averages over energy, so counts and shares are approximate.", "A shell's centre is the mean energy of the middle 80% of its filled states, over all its element's atoms, and its marks are the means around their 10% and 90% points. Its count includes its share of the bonds, so a formally empty shell has one too.", "What a shell has below the lowest energy that is counted, as in the 2s bands of N, O and F, is left out, so its count can be short.", "Energies are from the valence-band top, and states are counted down to −12 eV, or −17 for Ge 4s. A shell may have gaps between its marks, so its centre is a mean and needn't be a level. Weight in a distant band can pull a mark far out, and the centre too.", "The U lowers the filled states of the shell that it acts on and raises the empty ones, so these figures depend on its size.", "The shares of the highest filled and the lowest empty state are means over any states that are degenerate with them. Those within 0.3 eV can differ, since a flatter band nearby can outweigh that state.", "The rest of the states lies in shells that aren't named, such as most elements' outer s, or in no orbital, as between the atoms. Most metals' empty p shells aren't projected on, so their neighbours' counts and shares take in part of that weight.", "These states are calculated without spin–orbit coupling, which would split Ir 5d.", "The remaining notes are on the crystal's structure and ground state.", "The magnetic orders were compared without spin–orbit coupling, which is strong on Ir, and can change which is lowest.", "r²SCAN+U can choose the wrong magnetic order, or give one to a crystal that really has none."], "caution": "The crystal's structure or ground state is in some doubt; see the notes after the results.", "structure": {"cell": {"a": 4.986, "c": 8.716}, "sites": [["Co", "2b", 0, 0, 0], ["Ge", "2c", "1/3", "2/3", 0.25], ["Ir", "2d", "2/3", "1/3", 0.25], ["O", "12i", 0.0059, 0.3561, 0.1329]], "relaxed_in": "r²SCAN+U (U = 2.3 eV on Co)", "starting_structure": "a calculated one from the Alexandria database"}, "values": {"filled_shells": {"Co 3d": {"electrons_per_atom": 7.1, "centre_eV": -2.94, "lower_mark_eV": -5.6, "upper_mark_eV": -0.8}, "Ge 4s": {"electrons_per_atom": 0.6, "centre_eV": -8.04, "lower_mark_eV": -9.0, "upper_mark_eV": -3.5}, "Ge 4p": {"electrons_per_atom": 0.8, "centre_eV": -5.67, "lower_mark_eV": -7.5, "upper_mark_eV": -2.6}, "Ir 5d": {"electrons_per_atom": 6.1, "centre_eV": -4.88, "lower_mark_eV": -7.6, "upper_mark_eV": -0.8}, "O 2p": {"electrons_per_atom": 4.9, "centre_eV": -3.79, "lower_mark_eV": -7.2, "upper_mark_eV": -1.1}}, "shares_within_0.3_eV_of_the_valence_band_top_percent": {"O 2p": 57, "Ir 5d": 25, "Co 3d": 15, "Ge 4p": 1, "the rest": 2}, "shares_within_0.3_eV_of_the_conduction_band_bottom_percent": {"Ir 5d": 47, "O 2p": 45, "Co 3d": 3, "Ge 4s": 1, "Ge 4p": 1, "the rest": 3}, "shares_of_the_highest_filled_state_percent": {"O 2p": 58, "Ir 5d": 26, "Co 3d": 14, "Ge 4p": 1, "the rest": 2}, "shares_of_the_lowest_empty_state_percent": {"Ir 5d": 48, "O 2p": 44, "Ge 4s": 2, "Co 3d": 2, "Ge 4p": 1, "the rest": 3}}, "ground_state": {"method": "r²SCAN+U", "program": "our DFT code", "energy_above_hull_meV_per_atom": 89, "magnetic_order": "antiferromagnetic", "kind_of_order_is_decided_in_this_method": false}, "notes_on_the_results": {"notes": ["The remaining notes are on the crystal's structure and ground state.", "The magnetic order is undecided, since the states that were compared may fill their orbitals differently.", "In its magnetic order, a distortion strains the crystal by up to 0.3%, which is averaged out in the structure that is given.", "The electrons with a U may settle in several states, and this is the lowest that a search found in this cell.", "The ground state's band edges weren't searched for again with spin–orbit coupling, so its gap with that may be too wide.", "The crystal has moments on Ir, which has no U, and in our tests on such compounds so narrow a gap in r²SCAN+U was typically a seventh of HSE06's."]}, "run_times": {"this_property": ["Our DFT code, r²SCAN+U single point with density of states (36 atoms, 96 k-points, 539-point k-mesh for the density of states, spin-polarised): 5.4 min on 16 vCPUs (AMD EPYC)."]}}